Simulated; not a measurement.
{"material": "amorphous La₅₈Nb₄₂ oxide", "nominal_atomic_percent": {"La": 19.86, "Nb": 14.38, "O": 65.75}, "how_its_cells_were_made": "The learned potential PET-MAD-S 1.6 cooled 6 melts of about 99 atoms (starting temperature 3400 to 4300 K) at 75 to 94 K/ps, with its pressure corrected to DFT's, to 45% of their starting temperature, and then to 300 K in a few ps. VASP, in r²SCAN+rVV10 without spin, then relaxed each glass's atoms and volume at 0 K. Springs kept the hot anions from pairing. So fast a quench leaves more disorder than a real glass has, and the composition may really crystallise or unmix.", "cell": "Number 2 of 6. One cell's values scatter about the glass's.", "atoms_in_the_cell": {"La": 20, "Nb": 14, "O": 65}, "structure": {"method": "A learned potential's quench, last relaxed in r²SCAN+rVV10 by our DFT code.", "cubic_cell_side_angstrom": 11.472, "positions_angstrom": {"La": [[5.36, 1.87, 2.02], [10.71, 7.69, 8.75], [1.84, 2.13, 7.99], [7.16, 6.34, 9.4], [1.73, 9.95, 6.88], [1.01, 5.41, 5.93], [10.2, 2.33, 5.28], [11.11, 10.93, 2.18], [4.95, 0.1, 9.24], [8.06, 9.8, 5.92], [2.02, 1.73, 4.17], [1.31, 7.24, 1.82], [6.09, 5.92, 1.74], [4.05, 4.17, 10.38], [4.92, 8.96, 0.36], [9.25, 7.61, 0.97], [4.84, 7.99, 6.04], [8.04, 2.49, 10.94], [11.4, 4.63, 11.01], [8.16, 5.95, 5.34]], "Nb": [[10.0, 0.43, 8.04], [11.15, 8.31, 4.65], [2.87, 4.33, 2.24], [1.73, 10.13, 10.62], [6.19, 2.94, 7.89], [3.55, 7.2, 9.09], [4.61, 4.76, 4.87], [7.51, 10.5, 1.81], [3.62, 10.26, 3.09], [8.11, 10.15, 9.76], [2.55, 1.34, 11.46], [4.66, 11.44, 5.85], [9.73, 4.39, 7.99], [9.05, 4.35, 2.13]], "O": [[7.06, 7.75, 6.33], [9.84, 3.16, 0.78], [6.25, 4.12, 9.43], [4.45, 1.76, 11.15], [8.59, 8.34, 10.03], [6.57, 10.44, 10.87], [7.67, 6.14, 0.1], [5.73, 1.17, 6.72], [7.32, 0.89, 1.27], [3.63, 5.84, 2.99], [9.15, 4.32, 9.8], [1.91, 2.82, 10.43], [3.26, 8.89, 10.07], [0.88, 0.29, 0.05], [5.54, 3.88, 6.17], [2.52, 0.31, 9.44], [9.02, 3.6, 3.79], [0.9, 6.92, 4.1], [7.28, 3.75, 1.5], [3.37, 10.91, 0.16], [9.07, 10.17, 0.74], [1.99, 5.13, 0.78], [11.09, 6.9, 10.89], [6.97, 8.6, 1.61], [1.03, 2.98, 6.0], [4.16, 3.29, 3.74], [2.57, 5.68, 9.32], [0.79, 9.5, 9.14], [0.3, 0.3, 7.56], [0.18, 7.79, 6.5], [10.28, 2.43, 8.06], [11.45, 5.08, 8.41], [2.82, 0.69, 6.25], [9.15, 0.38, 9.84], [0.19, 10.05, 4.91], [2.03, 11.06, 2.74], [4.8, 6.72, 10.81], [6.84, 1.58, 9.01], [4.26, 2.69, 8.39], [5.89, 10.11, 5.19], [4.61, 4.06, 1.19], [2.79, 7.89, 7.52], [4.27, 0.58, 3.98], [9.04, 0.56, 6.46], [9.6, 9.97, 8.12], [7.88, 3.69, 7.25], [2.67, 2.2, 1.69], [3.39, 5.69, 5.85], [11.29, 1.24, 3.61], [10.93, 8.58, 2.66], [8.38, 10.63, 3.41], [3.32, 9.64, 4.84], [8.21, 6.02, 2.8], [10.54, 5.54, 1.65], [3.46, 8.6, 2.17], [9.33, 7.99, 4.92], [10.19, 4.66, 6.03], [1.54, 4.06, 3.51], [1.0, 9.2, 0.54], [5.9, 6.02, 4.37], [4.23, 10.25, 7.33], [8.97, 6.21, 7.85], [5.35, 10.68, 2.12], [5.15, 6.88, 8.17], [6.99, 10.19, 8.33]]}}, "density": {"method": "The volume that VASP's r²SCAN+rVV10 gave after the learned potential's quench.", "known_error": "It was 4% from the measured density (root mean square) in 45 oxide glasses and dense films.", "g_per_cm3": 5.63}, "thermal_conductivity": {"method": "Calculated by the harmonic theory of Allen and Feldman, in r²SCAN+rVV10 without spin, by our plane-wave PAW DFT code. That relaxed the cell's atoms again at its volume, to 0.003 eV/Å, and found its force constants by perturbation theory, at 500 eV and Γ. They were interpolated to 4×4×4 wavevectors, with the long-ranged forces of the Born charges. A mode's diffusivity sums its couplings to the others by the heat flux, and we gave that sum's delta function a Gaussian's standard deviation of 0.96 meV, which is four spacings of the lower half of the modes. The modes have Bose–Einstein statistics, and the structure is frozen at every temperature. Anharmonicity, the long free paths of sound waves, any electrons' heat and a film's interfaces are left out.", "known_error": "It usually reads low, and it failed its check on films. For about 55 bulk oxide glasses at room temperature, it gave a median 0.8 of the measured value, and 0.65 to 1.1 for eight in ten. About a quarter of those were measured as diffusivities, which we multiplied by our own heat capacities. For 19 oxide and nitride films the median was 0.8 too, but that range was 0.5 to 1.6, and it predicted the changes between one laboratory's films no better than assuming none. In–Zn and In–Ga–Zn oxides read 0.45 to 0.75, and no oxide of Hf or Zr could be checked. Other temperatures are nearly unchecked, and the cold values can be much lower still, as Si₃N₄'s was at 100 K.", "cautions": ["Some of these results are doubtful; see the notes after them."], "at_300_k_w_per_m_k": 0.682, "along_x_y_and_z_at_300_k_w_per_m_k": [0.633, 0.723, 0.689], "by_temperature_w_per_m_k": {"100 K": 0.37, "150 K": 0.49, "200 K": 0.577, "250 K": 0.638, "300 K": 0.682, "400 K": 0.736, "500 K": 0.766, "600 K": 0.784}, "notes_on_the_results": {"cautions": ["In this cell, some interpolated modes away from Γ are imaginary, and are left out."]}}, "dielectric_response": {"method": "Perturbation theory in r²SCAN+rVV10 by our DFT code, on a shifted 2×2×2 mesh, with the ions' part from the harmonic modes at Γ. One soft mode can dominate that part in a cell.", "known_error": "These weren't themselves checked against measurements. In 356 oxide cells both constants were a median 2% above those of a method in VASP, whose static constant erred by about 25% against measured oxides. That one was 1.6 to 1.8 times too high for five of nine films with much La or Zr, and only 0.4 to 0.6 of the four highest measured constants, those of Nb₂O₅, SrTa₂O₆, LaLuO₃ and a bismuth borate.", "electronic_dielectric_constant": 4.27, "static_dielectric_constant": 24.7, "mean_born_charges_e": {"La": 4.25, "Nb": 5.43, "O": -2.48}}, "run_times": ["r²SCAN+rVV10 relaxation, perturbation theory with a field and Allen–Feldman sums in our DFT code (99 atoms): 748 s on 16 vCPUs (AMD EPYC)."]}